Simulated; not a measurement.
{"formula": "Ag3Fe(AsO4)2", "space_group": "C2/m", "property": "magnetic ground state among collinear orders", "method": {"name": "r²SCAN+U (U = 2.5 eV on Fe)", "program": "dft", "known_error": "On oxides and halides with a U in our tests, it told rightly whether a magnet has a net moment or is an antiferromagnet in 158 of 184, missed measured ordered moments by 0.3 μB on average, and gave an order to 10 of 11 that really have none. Its competing phases and elements may have used one too. Put on one zero, their energies agreed within 0.13 meV per atom in nine of ten, but about one magnetic run in fifty ended in another state."}, "notes": ["The moments are spins alone, and a site's is that within a sphere whose radius is about 0.4 of its atom's shortest bond.", "A label such as O1 counts that element's sites, in the structure's order.", "In our tests on oxides, the gap in r²SCAN with a U missed measured ones by 0.5 eV on average, and was about as often too wide as too narrow."], "caution": "Some of these results are doubtful; see the notes after them.", "structure": {"cell": {"a": 8.837, "b": 5.576, "c": 7.3, "beta": 93.97}, "sites": [["Ag", "2a", 0, 0, 0], ["Ag", "4i", 0.3271, 0, 0.8154], ["Fe", "2c", 0, 0, 0.5], ["As", "4i", 0.3421, 0, 0.3039], ["O", "4i", 0.227, 0, 0.478], ["O", "4i", 0.2414, 0, 0.0998], ["O", "8j", 0.0386, 0.2581, 0.6934]], "relaxed_in": "r²SCAN+U (U = 2.5 eV on Fe)", "starting_structure": "a calculated one, made by putting other elements into a structure from the Materials Project or the Crystallography Open Database and relaxing it with the learned potential PET-OMat"}, "values": {"magnetic_order": "antiferromagnetic", "kind_of_order_is_decided_in_this_method": true, "net_moment_μB_per_formula_unit": 0.0, "site_moments_μB": {"Fe": [4.05, -4.05], "O1": [0.07, -0.07], "O3": [0.07, -0.07]}, "list_of_orders": [{"order": "the ground state's order (spins opposed in half of the Fe–Fe pairs at 5.22 Å and none at 7.30 Å)", "energy_meV_per_magnetic_atom": -9.8}, {"order": "spins opposed in half of the Fe–Fe pairs at 5.22 Å and all at 7.30 Å", "energy_meV_per_magnetic_atom": -9.6}, {"order": "spins opposed in all of the Fe–Fe pairs at 5.22 Å and none at 7.30 Å", "energy_meV_per_magnetic_atom": -1.6}, {"order": "spins opposed in all of the Fe–Fe pairs at 5.22 Å and all at 7.30 Å", "energy_meV_per_magnetic_atom": -1.4}, {"order": "parallel spins", "energy_meV_per_magnetic_atom": 0}]}, "ground_state": {"method": "r²SCAN+U", "program": "dft", "energy_above_hull_meV_per_atom": 6}, "notes_on_the_results": {"notes": ["By their coarse meshes of k-points, the list's energies can be several meV off.", "Spins are opposed in half of the Fe–Fe pairs at 5.22 Å and in all at 5.58 Å. The spins form alternating (110) layers, 4.7 Å apart.", "This is the lowest state found from seven collinear starts. The list's distances and energies, per Fe, are from rougher runs with fewer k-points, on the structure relaxed from parallel spins. With the full k-points, and relaxed only where that promised a gain, this state lies 9.7 meV per Fe below parallel spins. Relaxing this order promised next to no gain, so its structure is the one to which the parallel start relaxed. The list leaves out further states, from −0.2 up."]}}